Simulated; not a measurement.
{"formula": "LiB3O5", "space_group": "Pna2_1", "property": "the gap and the moments in a hybrid functional", "method": {"name": "a hybrid functional, starting from the crystal as relaxed in r²SCAN", "program": "dft", "settings": {"hybrid": "r2SCANh"}, "run_in": "r²SCANh", "as_run": ["The DFT code calculated the crystal as relaxed in r²SCAN, with no atom moved, in r²SCANh, which has 10% exact exchange at every range, with the rest of exchange and correlation from r²SCAN."], "in_general": "Bands and any moments are made self-consistent in the hybrid from the ground state's magnetic order, with atoms held and without spin–orbit coupling. The less a crystal screens, the more exact exchange it needs. In our tests against 125 nonmagnetic solids' measured gaps, HSE06 was mostly nearer where PBE0 gave under 5 eV, which averaged 0.5 too wide. PBE0 was nearer above. Beyond 6.5 eV both fell short. The DFT code gives the levels and the moments, and our own scripts find the band edges among them."}, "notes": ["The DFT code calculated the crystal as relaxed in r²SCAN, with no atom moved, in r²SCANh, which has 10% exact exchange at every range, with the rest of exchange and correlation from r²SCAN."], "structure": {"cell": {"a": 8.384, "b": 7.346, "c": 5.188}, "sites": [["Li", "4a", 0.0826, 0.0684, 0], ["B", "4a", 0.0093, 0.6647, 0.1367], ["B", "4a", 0.1576, 0.7486, 0.7589], ["B", "4a", 0.1949, 0.4422, 0.9405], ["O", "4a", 0.0589, 0.7986, 0.9628], ["O", "4a", 0.0853, 0.5032, 0.141], ["O", "4a", 0.1164, 0.2941, 0.7932], ["O", "4a", 0.1601, 0.8733, 0.5635], ["O", "4a", 0.2405, 0.5901, 0.7595]], "relaxed_in": "r²SCAN", "starting_structure": "a measured one from the Crystallography Open Database"}, "values": {"band_gap_by_r²SCANh_in_eV": 8.08}, "notes_on_the_results": {"notes": ["Band gap (r²SCANh): 8.08 eV, direct, at Γ. r²SCAN's own gap is 7.16 eV, and direct."]}, "run_times": {"this_calculation": ["r²SCANh single point with band energies (36 atoms, 24 k-points, bands at 4 k-points): 54 s on 16 vCPUs (AMD EPYC)."]}}